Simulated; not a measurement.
{"formula": "Hg2H2F7", "space_group": "P-1", "property": "relaxed structure and formation energy", "method": {"name": "r²SCAN+rVV10", "program": "dft", "known_error": "On layered crystals in our tests, it missed measured formation enthalpies by 0.08 eV per atom and volumes by 1.9% on average; but in 131 F-rich crystals, r²SCAN+rVV10, mostly without a U, made every volume smaller than the measured one, by 6% on average. Its competing phases and elements may have used any of our builds. Put on one zero, their energies agreed within 0.13 meV per atom in nine of ten, but about one magnetic run in fifty ended in another state."}, "notes": ["The values with spin–orbit coupling rest on a further run, with no atom moved. All the others leave it out.", "The hull is built from a list of measured and predicted phases of these elements, in the same method. Most of those were relaxed by a learned potential and then loosely by DFT, which in a few left the potential's cell as it was.", "The states at the Fermi level are averaged over about 0.1 eV.", "A label such as F1 counts that element's sites, in the structure's order.", "The formation energy is relative to solid Hg, H₂ molecules and F₂ molecules.", "Our list of phases has no other structure of this formula, so none was compared."], "caution": "Some of these results are doubtful; see the notes after them.", "values": {"formation_energy_eV_per_atom": -1.509, "energy_above_hull_meV_per_atom": 33, "cohesive_energy_eV_per_atom": 2.63, "band_gap_eV": 0.0, "states_at_fermi_level_per_eV_per_atom": 0.09, "unenhanced_sommerfeld_coefficient_mJ_per_K2_per_mol_of_atoms": 0.22, "density_g_per_cm3": 7.03, "volume_Å3_per_atom": 11.51, "magnetic_order": "none", "formation_energy_with_spin_orbit_eV_per_atom": -1.508, "band_gap_with_spin_orbit_eV": 0.0, "states_at_fermi_level_with_spin_orbit_per_eV_per_atom": 0.1, "dimensions_of_bonding": 2, "is_polar": false, "nearest_neighbours_Å": {"H–F": 1.04, "Hg–F": 2.1}, "neighbours": {"Hg": "7 F at 2.10 to 2.55 Å [1 more F at 2.97 Å]", "H": "2 F at 1.04 and 1.25 Å (177° apart)", "F1": "2 Hg at 2.10 Å (180° apart)", "F2": "1 H at 1.25 Å and 1 Hg at 2.12 Å", "F3": "1 H at 1.04 Å and 2 Hg at 2.42 and 2.53 Å (Hg–F–Hg 117°)", "F4": "3 Hg (1 at 2.20, 1 at 2.23 and 1 at 2.55 Å, the nearest two 159° apart)"}, "shortest_distances_of_other_pairs_Å": {"Hg–Hg": 3.58}, "lowest_mixture_of_other_formulas": [{"formula": "HgF2", "space_group": "Pnma", "share_of_atoms": 0.409, "formation_energy_eV_per_atom": -1.662, "structure_is_from": "the Materials Project"}, {"formula": "HF", "space_group": "Cmc2_1", "share_of_atoms": 0.364, "formation_energy_eV_per_atom": -1.678, "structure_is_from": "our own calculations"}, {"formula": "HgF4", "space_group": "P2_1/c", "share_of_atoms": 0.227, "formation_energy_eV_per_atom": -1.107, "structure_is_from": "our own calculations"}], "energy_above_that_mixture_meV_per_atom": 33}, "structure": {"cell": {"a": 4.354, "b": 4.7, "c": 6.716, "alpha": 100.53, "beta": 95.66, "gamma": 108.11}, "sites": [["Hg", "2i", 0.131, 0.29, 0.7954], ["H", "2i", 0.4933, 0.2218, 0.3893], ["F", "1a", 0, 0, 0], ["F", "2i", 0.2467, 0.6957, 0.6822], ["F", "2i", 0.2749, 0.142, 0.445], ["F", "2i", 0.3441, 0.6513, 0.1502]], "relaxed_in": "r²SCAN+rVV10", "before_relaxation": {"source": "a calculated one from the Alexandria database", "space_group": "P-1", "cell": {"a": 4.403, "b": 5.419, "c": 6.695, "alpha": 99.84, "beta": 93.29, "gamma": 110.9}, "sites": [["Hg", "2i", 0.1243, 0.2806, 0.7999], ["H", "2i", 0.4877, 0.24, 0.3814], ["F", "1a", 0, 0, 0], ["F", "2i", 0.2433, 0.6394, 0.679], ["F", "2i", 0.2704, 0.1282, 0.4357], ["F", "2i", 0.3483, 0.6623, 0.1415]]}}, "notes_on_the_results": {"notes": ["DFT reaches this structure both by itself and after a learned potential has taken the relaxation's first steps. No distortion of lower symmetry was looked for, except any that an order of spins or orbitals brings, so the crystal may be unstable against one.", "Through its 7 F, Hg shares edges with 3 Hg, and corners with 3 Hg.", "The strongest bonds, judged by their lengths, form layers, and the shortest contact between those is Hg–F at 2.53 Å.", "The HgF₂ in the mixture lies 8 meV per atom below a measured form, which is in space group Fm-3m (COD 1010580).", "No lower state came from starting with parallel spins.", "By the formula's charges, there are holes on its Hg or its anions, which r²SCAN+rVV10 may spread too far. So the real crystal may have moments or a gap, as most other salts with such holes do in our calculations."]}, "run_times": {"relaxation_and_ground_state": ["The learned potential PET-MAD, first guess at the structure, which DFT may not use (11 atoms): 16 s on 4 vCPUs (AMD EPYC).", "r²SCAN+rVV10 single point, 3 runs (11 atoms, spin-polarised): from 5 s to 11 s (both of those: 144 k-points, light settings) on 16 vCPUs, summing to 24 s.", "r²SCAN+rVV10 single point, 2 runs (11 atoms): 8 s (144 k-points, light settings) and 14 s (60 k-points, spin-polarised) on 4 vCPUs (Intel Xeon).", "r²SCAN+rVV10 relaxation, 4 runs (11 atoms): from 7 s (120 k-points, 8 steps) to 46 s (315 k-points, 11 steps) on 16 vCPUs, summing to 97 s.", "r²SCAN+rVV10 single point with band energies (11 atoms, 384 k-points, bands at 868 k-points): 24 s on 16 vCPUs (Intel Xeon).", "r²SCAN+rVV10 single point with density of states (11 atoms, 144 k-points, 1,152-point k-mesh for the density of states): 13 s on 16 vCPUs (Intel Xeon).", "r²SCAN+rVV10+SOC single point with density of states (11 atoms, 144 k-points, 1,152-point k-mesh for the density of states): 66 s on 16 vCPUs (Intel Xeon).", "Together these used 62 vCPU-minutes."]}}